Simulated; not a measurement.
{"formula": "Lu2FeB6", "space_group": "Pbam", "property": "relaxed structure and formation energy", "method": {"name": "r²SCAN", "program": "dft", "known_error": "On alloys and other crystals with few anions or none in our tests, it missed measured formation enthalpies by 0.05 eV per atom and volumes by 1.5% on average. Its competing phases and elements may have used any of our builds. Put on one zero, their energies agreed within 0.13 meV per atom in nine of ten, but about one magnetic run in fifty ended in another state."}, "notes": ["The hull is built from a list of measured and predicted phases of these elements, in the same method. Most of those were relaxed by a learned potential and then loosely by DFT, which in a few left the potential's cell as it was.", "In our tests the cohesive energies of 22 transition metals missed by 0.4 eV per atom on average, and a compound carries its elements' errors in proportion.", "The states at the Fermi level are averaged over about 0.1 eV.", "A label such as Lu1 counts that element's sites, in the structure's order.", "The formation energy is relative to hcp Lu (ferromagnetic in r²SCAN, unlike the real metal; the moments lower that metal by about 25 meV per Lu atom), ferromagnetic bcc Fe and α-rhombohedral B.", "Our list of phases has no other structure of this formula, so none was compared.", "r²SCAN puts the magnetic metals Cr, Fe and Co too low in energy beside many of their compounds, so one that has been made can seem unstable, most of all where that element is among its competing phases. In our tests, the formation energies of CoSb, Co₂P, Zr₂Co, HfCo₂, FeGe, FeSi and Cr₃Si lay about 0.1 to 0.2 eV per atom above measured ones, but those of Pt's alloys with Cr or Fe (CrPt₃, FePt, FePt₃ and Fe₃Pt) lay about as far below."], "structure": {"cell": {"a": 8.943, "b": 11.285, "c": 3.447}, "sites": [["Lu", "4g", 0.0569, 0.129, 0], ["Lu", "4g", 0.1774, 0.4148, 0], ["Fe", "4g", 0.1385, 0.6796, 0], ["B", "4h", 0.0159, 0.2882, 0.5], ["B", "4h", 0.0538, 0.5674, 0.5], ["B", "4h", 0.1073, 0.9706, 0.5], ["B", "4h", 0.1318, 0.8146, 0.5], ["B", "4h", 0.2094, 0.2345, 0.5], ["B", "4h", 0.2528, 0.0813, 0.5]], "relaxed_in": "r²SCAN", "before_relaxation": {"source": "a measured one from the Crystallography Open Database", "space_group": "Pbam", "cell": {"a": 8.969, "b": 11.34, "c": 3.49}, "sites": [["Lu", "4g", 0.052, 0.122, 0], ["Lu", "4g", 0.178, 0.423, 0], ["Fe", "4g", 0.14, 0.654, 0], ["B", "4h", 0.02, 0.29, 0.5], ["B", "4h", 0.05, 0.56, 0.5], ["B", "4h", 0.11, 0.97, 0.5], ["B", "4h", 0.14, 0.81, 0.5], ["B", "4h", 0.2, 0.24, 0.5], ["B", "4h", 0.25, 0.075, 0.5]]}}, "values": {"formation_energy_eV_per_atom": -0.692, "energy_above_hull_meV_per_atom": 0, "cohesive_energy_eV_per_atom": 6.3, "band_gap_eV": 0.0, "states_at_fermi_level_per_eV_per_atom": 0.14, "unenhanced_sommerfeld_coefficient_mJ_per_K2_per_mol_of_atoms": 0.34, "density_g_per_cm3": 8.99, "volume_Å3_per_atom": 9.66, "magnetic_order": "none", "dimensions_of_bonding": 3, "is_polar": false, "nearest_neighbours_Å": {"B–B": 1.68, "Fe–B": 2.24, "Lu–B": 2.49}, "neighbours": {"Lu1": "12 B at 2.49 to 2.53 Å, 2 Fe at 2.78 Å and 6 Lu at 3.08 to 3.45 Å", "Lu2": "14 B at 2.63 to 2.70 Å, 3 Fe (1 at 3.01, 1 at 3.02 and 1 at 3.12 Å) and 5 Lu at 3.39 to 3.45 Å", "Fe": "10 B at 2.24 to 2.30 Å and 5 Lu at 2.78 to 3.12 Å", "B1, B2, B5 and B6": "3 B at 1.68 to 1.83 Å, 2 Fe at 2.24 to 2.28 Å and 4 Lu at 2.50 to 2.70 Å", "B3": "3 B (1 at 1.77, 1 at 1.80 and 1 at 2.03 Å, the nearest two 127° apart) and 6 Lu (2 at 2.52, 2 at 2.53 and 2 at 2.66 Å)", "B4": "3 B (1 at 1.68, 1 at 1.76 and 1 at 1.77 Å), 2 Fe at 2.30 Å and 4 Lu (2 at 2.49 and 2 at 2.68 Å)"}, "shortest_distances_of_other_pairs_Å": {"Fe–Fe": 3.45}, "lowest_mixture_of_other_formulas": [{"formula": "LuFeB4", "space_group": "Pbam", "share_of_atoms": 0.667, "formation_energy_eV_per_atom": -0.621, "structure_is_from": "the Materials Project"}, {"formula": "LuB2", "space_group": "P6/mmm", "share_of_atoms": 0.333, "formation_energy_eV_per_atom": -0.769, "structure_is_from": "the Materials Project"}], "energy_above_that_mixture_meV_per_atom": -21}, "measured": ["Measured at an unlisted temperature: a = 8.969 Å, b = 11.340 Å and c = 3.490 Å (Poroshkovaya Metallurgiya 26, 563, 1987; COD 1511604). The relaxed volume is 2.0% smaller. In the measured cell, the relaxed fractional coordinates put every atom within 0.30 Å of its measured place. One Fe atom's nearest Lu in the measured crystal lies at 2.64 Å, and in the relaxed one those two lie 3.01 Å apart. One Lu atom's nearest Lu in the measured crystal lies at 2.92 Å, and in the relaxed one those two lie 3.08 Å apart. Either the calculation or the measurement may be at fault, since published coordinates are often much less sure than the cell.", "Measured: volume 9.86 Å³/atom (diffraction)."], "notes_on_the_results": {"notes": ["DFT reaches this structure both by itself and after a learned potential has taken the relaxation's first steps. No distortion of lower symmetry was looked for, except any that an order of spins or orbitals brings, so the crystal may be unstable against one.", "The relaxed crystal is itself among the listed phases, one from the Materials Project, and the Materials Project or the COD lists a sample in its space group.", "No lower state came from starting with parallel or opposed spins."]}, "run_times": {"relaxation_and_ground_state": ["The learned potential PET-OMat, first guess at the structure, which DFT may not use (36 atoms): 9 s on 4 vCPUs (AMD EPYC).", "r²SCAN single point (36 atoms, 32 k-points, spin-polarised): 54 s on 4 vCPUs (AMD EPYC).", "r²SCAN single point, 18 runs: from 13 s (36 atoms, 144 k-points, light settings) to 94 s (36 atoms, 144 k-points, spin-polarised, light settings) on 16 vCPUs (AMD EPYC), summing to 12 min.", "r²SCAN relaxation, 6 runs: from 23 s (36 atoms, 126 k-points, 6 steps) to 2.8 min (72 atoms, 48 k-points, spin-polarised, 8 steps) on 16 vCPUs (AMD EPYC), summing to 8.8 min.", "r²SCAN single point with band energies (36 atoms, 144 k-points, bands at 156 k-points): 45 s on 16 vCPUs (AMD EPYC).", "Together these used 5.9 vCPU-hours."]}}